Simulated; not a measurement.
{"formula": "NiTi3V2(PO4)6", "space_group": "R3", "property": "band gap", "method": {"name": "HSE06, without phonons or spin–orbit coupling", "program": "dft", "known_error": "In our tests on 44 magnetic insulators of 3d metals, HSE06 missed the measured gap, mostly an edge of absorption, by 0.7 eV on average, and was usually too wide."}, "notes": ["The least direct gap is taken within one spin.", "HSE06 can hold up moments and open a false gap in a compound that is really a metal, as many with one d electron or a mixed valence are.", "Coordinates of k are in the reciprocal axes of the conventional cell.", "The remaining notes are on the crystal's structure and ground state.", "r²SCAN+U can choose the wrong magnetic order, or give one to a crystal that really has none."], "caution": "The crystal's structure or ground state is in some doubt; see the notes after the results.", "values": {"band_gap_eV": 1.74, "gap_type": "indirect, but nearly direct", "valence_top_at": "zone-boundary point k = (0, 0.5, 1)", "conduction_bottom_at": "Γ", "least_direct_gap_eV": 1.75, "least_direct_gap_at": "Γ", "sizes_of_the_largest_moments_within_atomic_spheres_μB": {"V": 2.31, "Ni": 1.74}}, "structure": {"cell": {"a": 8.565, "c": 20.625}, "sites": [["Ni", "3a", 0, 0, -0.0009], ["Ti", "3a", 0, 0, 0.2132], ["Ti", "3a", 0, 0, 0.5037], ["Ti", "3a", 0, 0, 0.7162], ["V", "3a", 0, 0, 0.36], ["V", "3a", 0, 0, 0.8589], ["P", "9b", 0.0405, 0.3741, 0.7728], ["P", "9b", 0.0399, 0.6681, 0.2755], ["O", "9b", 0.0018, 0.8097, 0.6698], ["O", "9b", 0.0044, 0.1906, 0.1674], ["O", "9b", 0.0036, 0.2043, 0.0449], ["O", "9b", 0.0184, 0.8365, 0.2824], ["O", "9b", 0.0224, 0.1851, 0.7823], ["O", "9b", 0.159, 0.6908, 0.2166], ["O", "9b", 0.1635, 0.4888, 0.1049], ["O", "9b", 0.1664, 0.6924, 0.5976]], "relaxed_in": "r²SCAN+U (U = 2.4 eV on Ni, 1.4 eV on Ti and 1 eV on V)", "starting_structure": "a calculated one from the Alexandria database"}, "ground_state": {"method": "r²SCAN+U", "program": "dft", "energy_above_hull_meV_per_atom": 28, "band_gap_eV": 0.89, "magnetic_order": "ferromagnetic", "kind_of_order_is_decided_in_this_method": false}, "notes_on_the_results": {"notes": ["Both edges belong to the majority spin.", "The remaining notes are on the crystal's structure and ground state.", "The lowest calculated mixture of competing phases rests on the fitted energy of Ni, with which that metal's compounds are usually off by 0.1 eV for each of its atoms, and seldom by over 0.3. Alloys and other metal-rich compounds of Ni are left out in r²SCAN+U, and one of them might lower the mixture.", "The magnetic order is undecided, since the lowest states are too close to rank with confidence."]}, "run_times": {"this_property": ["HSE06 single point with band energies (36 atoms, 16 k-points, bands at 3 k-points, spin-polarised): 3.0 min on 16 vCPUs (AMD EPYC)."]}}